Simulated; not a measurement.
{"formula": "BaZnAsF", "space_group": "P4/nmm", "property": "Seebeck coefficient against doping and temperature", "of": {"carriers": "electrons"}, "method": {"name": "Boltzmann equation at a constant relaxation time, on HSE06's bands with spin–orbit coupling, as our own script fitted them to its levels and r²SCAN's", "program": "The DFT code and BoltzTraP2 26.3.1", "known_error": "In our tests on 16 doped crystals with gaps under 1 eV in r²SCAN, it missed 66 measured coefficients by 20 μV/K in the median, and nine in ten by under 70. Our checks add no k-points between the lines that a note describes, so a value can occasionally be off by several times what they show, above all where many bands cross near an edge, as in a supercell."}, "notes": ["Each mass is that of one parabolic band with as many electrons and the same conductivity or Seebeck coefficient. Those are of the electrons alone, and count the undoped crystal's own among them.", "While one sign of carrier conducts, the coefficient depends on how the relaxation time changes with energy, and not on its length. The second set of values has scattering in proportion to the density of states, which in doped crystals missed measurements by more, nearly always falling short, and sometimes had the wrong sign.", "The highest power factor is sought among the dopings of 10¹⁷ to 10²¹ per cm³ that give the coefficient the carriers' own sign, and leave the Fermi level within 0.5 eV of the gap.", "Doping only moves the Fermi level in the static crystal's bands, which is crude at 10²¹ per cm³. Phonon drag and polarons are left out, and whether the crystal can be so doped or so heated isn't calculated."], "caution": "Some of these results are doubtful; see the notes after them.", "values": {"net_doping_per_cm3": [1e+18, 1e+19, 1e+20, 1e+21], "seebeck_coefficient_microvolt_per_K": {"300 K": [-370, -185, -50, null], "600 K": [-459, -264, -91, null], "900 K": [-479, -308, -122, null]}, "seebeck_coefficient_with_scattering_by_density_of_states_microvolt_per_K": {"300 K": [-317, -136, -41, null], "600 K": [-413, -222, -73, null], "900 K": [-459, -272, -99, null]}, "seebeck_coefficient_by_axis_microvolt_per_K": {"a": {"300 K": [-371, -186, -50, null], "600 K": [-460, -266, -91, null], "900 K": [-479, -309, -123, null]}, "c": {"300 K": [-341, -150, -11, null], "600 K": [-406, -209, -39, null], "900 K": [-441, -248, -69, null]}}, "conductivity_over_relaxation_time_1e18_per_ohm_m_s": {"300 K": [0.12, 1.2, 10, null], "600 K": [0.11, 1.1, 10, null], "900 K": [0.11, 1.1, 9.7, null]}, "conductivity_over_relaxation_time_by_axis_1e18_per_ohm_m_s": {"a": {"300 K": [0.17, 1.7, 16, null], "600 K": [0.16, 1.6, 15, null], "900 K": [0.17, 1.6, 14, null]}, "c": {"300 K": [0.012, 0.11, 0.39, null], "600 K": [0.0081, 0.075, 0.36, null], "900 K": [0.0061, 0.055, 0.32, null]}}, "undoped_seebeck_coefficient_microvolt_per_K": {"600 K": -356, "900 K": -238}, "undoped_seebeck_coefficient_with_scattering_by_density_of_states_microvolt_per_K": {"600 K": -713, "900 K": -506}, "undoped_seebeck_coefficient_by_axis_microvolt_per_K": {"a": {"600 K": -348, "900 K": -234}, "c": {"600 K": -835, "900 K": -563}}, "undoped_conductivity_over_relaxation_time_1e18_per_ohm_m_s": {"600 K": 0.00093, "900 K": 0.031}, "undoped_conductivity_over_relaxation_time_by_axis_1e18_per_ohm_m_s": {"a": {"600 K": 0.0014, "900 K": 0.046}, "c": {"600 K": 4.9e-05, "900 K": 0.0013}}, "undoped_carriers_of_each_sign_per_cm3": {"600 K": 5900000000000000.0, "900 K": 2.1e+17}, "fermi_level_above_the_conduction_band_bottom_eV": {"300 K": [-0.04, 0.03, 0.19, null], "600 K": [-0.15, -0.02, 0.18, null], "900 K": [-0.27, -0.08, 0.16, null]}, "conductivity_mass_in_electron_masses": {"300 K": [0.24, 0.24, 0.27, null], "600 K": [0.25, 0.25, 0.28, null], "900 K": [0.27, 0.27, 0.29, null]}, "seebeck_mass_in_electron_masses": {"300 K": [0.38, 0.39, 0.36, null], "600 K": [0.38, 0.38, 0.35, null], "900 K": [0.36, 0.36, 0.33, null]}, "highest_power_factor_over_relaxation_time_1e10_W_per_m_K2_s": {"300 K": 4.4, "600 K": 10, "900 K": 16}, "doping_at_that_power_factor_per_cm3": {"300 K": 2e+19, "600 K": 4e+19, "900 K": 6e+19}, "seebeck_coefficient_at_that_power_factor_microvolt_per_K": {"300 K": -128, "600 K": -156, "900 K": -166}, "gap_of_these_bands_eV": 0.91}, "structure": {"origin_choice": 2, "cell": {"a": 4.234, "c": 9.565}, "sites": [["Ba", "2c", 0.25, 0.25, 0.3366], ["Zn", "2a", 0.75, 0.25, 0], ["As", "2c", 0.25, 0.25, 0.8455], ["F", "2b", 0.75, 0.25, 0.5]], "relaxed_in": "r²SCAN", "starting_structure": "a calculated one from the Materials Project"}, "ground_state": {"method": "r²SCAN", "program": "dft", "energy_above_hull_meV_per_atom": 0, "magnetic_order": "none"}, "notes_on_the_results": {"notes": ["The bands are r²SCAN's, corrected by a fit to HSE06's own levels at 42 k-points. Near the edges the fit misses a point that is left out of it by about 2 meV, on average.", "The bands have a gap of 0.91 eV, against a gap of 0.50 eV in r²SCAN with spin–orbit coupling. HSE06 was made self-consistent on a thin k-mesh, which can widen a narrow gap by about 0.05 eV.", "Within 0.3 eV of their bottom, the conduction bands have minima at Γ (one valley).", "The sums count the calculated bands' states within 1.2 eV of the band edges, with BoltzTraP2's limit on the Fermi function's argument (fd._FD_XMAX) set to 60. For the second set, our script finds the mean squared velocity at each energy in bins of 0.005 meV, on up to eight randomly shifted k-meshes.", "BoltzTraP2 interpolated the bands from 467 k-points that symmetry leaves distinct, and misses further points near the edges by about 1 meV. The crystal's lattice planes lie up to 9.6 Å apart, so each k-point near a band edge was put on a line of 16 across the zone, at right angles to those planes. As a check, the sums were repeated with lines of half as many, and with a Fourier series that is smoother from one line to the next, each time with other random shifts. That changes the given tables of Seebeck coefficients and conductivities by 1% or less, with a coefficient's size taken as at least 86 μV/K and at most 500.", "The undoped crystal's own electrons and holes change the coefficient by 10 μV/K or more up to 10¹⁸ per cm³ at 900 K, and the second set's often at heavier doping and lower temperature too. Those values hang on the gap, and on giving electrons and holes the same relaxation time.", "The undoped values hang on the gap, and the coefficient above all on the assumption that electrons and holes have the same relaxation time. At 600 K they hold only for a perfect crystal, since a real one's defects can outnumber so few carriers. At 300 K so few carriers cross the gap that they aren't given.", "A null Seebeck coefficient at one doping is where the Fermi level would lie over 0.5 eV beyond the gap, which wasn't calculated.", "The values without an axis are for grains of all orientations side by side. It can conduct under 5% as well along c as it does at best, so the coefficient there is of little use, and a few carriers of the other sign can set it.", "The remaining notes are on the crystal's structure and ground state.", "At its size, the gap in r²SCAN is typically 20 to 40% too narrow, by our tests, and can be under half the real one."]}, "run_times": {"this_property": ["r²SCAN+SOC single point with band energies, 5 runs (8 atoms, 100 k-points): from 26 s (bands at 40 k-points) to 2.9 min (bands at 134 k-points) on 16 vCPUs (Intel Xeon), summing to 8.0 min.", "r²SCAN+SOC single point with band energies, 2 runs (8 atoms, 100 k-points): 41 s (bands at 7 k-points) and 43 s (bands at 10 k-points) on 4 vCPUs (Intel Xeon).", "Gaussian-process model of a hybrid's correction to the bands, 3 runs: 1 to 3 s each on 4 vCPUs, summing to 5 s.", "HSE06+SOC single point with band energies, 2 runs (8 atoms, 32 k-points, light settings): 4.3 min (bands at 14 k-points) and 8.9 min (bands at 18 k-points) on 16 vCPUs.", "BoltzTraP2, band interpolation and Boltzmann transport, 3 runs (8 atoms, 5 bands): from 17 s to 31 s (both of those: 467 irreducible k-points) on 4 vCPUs (AMD EPYC), summing to 70 s.", "BoltzTraP2, band interpolation and search for valleys (8 atoms, 5 bands, 205 irreducible k-points): 12 s on 4 vCPUs (AMD EPYC).", "Together these used 5.9 vCPU-hours."]}}